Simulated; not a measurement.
{"formula": "Sc5NiGa2", "space_group": "Pbam", "property": "optical response and colour of a metal", "method": {"name": "r²SCAN", "program": "dft", "known_error": "In our tests on 21 metals, its reflectance near 633 nm missed the measured one by 4 percentage points in the median, but by 19 to 28 in copper, TiN and AuAl₂, and in an earlier test by 38 in VN."}, "notes": ["The spectrum is that of independent particles, without local fields or spin–orbit coupling. The free electrons' damping isn't calculated, but taken as 0.1 eV. The transitions between bands are smeared by 0.1 eV, and their lifetimes, which would smooth peaks and dips, are left out.", "A reflectance is a flat surface's at normal incidence, and the colour is that of its mirror reflection in daylight. They and ε are means over polarisations. The film is free-standing and has that mean ε, and the sunlight is AM1.5G. The sphere is far smaller than the wavelength, and a value for a range is a mean over photon energy.", "The lowest plasmon is taken as the first energy at which ε₁ rises through zero with an ε₂ under 2, or under 5 if that zero is sharp. The strongest peak of energy loss can lie far higher. Over 8 eV ε₁ often grazes zero, so the plasmon can be many eV wide, and another zero could have counted. Its energy hasn't been tested against measurement."], "structure": {"cell": {"a": 6.319, "b": 11.355, "c": 4.381}, "sites": [["Sc", "2a", 0, 0, 0], ["Sc", "4g", 0.1268, 0.2848, 0], ["Sc", "4h", 0.1799, 0.5863, 0.5], ["Ni", "2c", 0, 0.5, 0], ["Ga", "4h", 0.1105, 0.8416, 0.5]], "relaxed_in": "r²SCAN", "starting_structure": "a guess, made by putting other elements into a known structure and scaling its cell"}, "values": {"unscreened_plasma_energy_of_free_electrons_eV": 2.02, "least_unscreened_plasma_energy_over_polarisations_eV": 1.5, "polarisation_of_plasmon_and_onset": "along a", "lowest_plasmon_eV": 13.68, "interband_onset_eV": null, "reflectance_percent": {"450 nm": 45, "550 nm": 45, "633 nm": 52, "650 nm": 52}, "permittivity_at_633_nm": {"ε1": -1.9, "ε2": 15}, "interband_ε2": {"0.5 eV": 64, "0.75 eV": 53, "1 eV": 38, "1.25 eV": 29, "1.5 eV": 22, "2 eV": 14, "3 eV": 13, "5 eV": 7.8}, "plasmonic_quality_−ε1/ε2_at_633_nm": 0.13, "colour_CIELAB": {"L*": 74, "a*": 5, "b*": 2, "C*": 5}, "sunlight_absorbed_by_an_opaque_piece_percent": 45, "daylight_through_a_10_nm_film_percent": 34, "width_of_hyperbolic_range_eV": 0.0, "absorption_of_a_small_sphere_in_water_um2_per_um3": {"400 to 700 nm": 18, "700 to 1350 nm": 6.0}, "mean_interband_ε2_from_800_to_2500_nm": 39}, "ground_state": {"method": "r²SCAN", "program": "dft", "energy_above_hull_meV_per_atom": 56, "magnetic_order": "none"}, "notes_on_the_results": {"notes": ["The free electrons' plasma energy is 2.02 eV (2.3 along a, 1.5 along b and 2.2 along c). The plasmon is given for light polarised along a, where the crystal conducts best. That polarisation's ε₁ first rises through zero at 0.26 eV, but with an ε₂ of 150 that is too damped to count as a plasmon. The lowest zero that is sharp, or has little loss, is the plasmon at 13.68 eV.", "For light polarised along a, the ε₂ of the transitions between bands is already over 1 at 0.3 eV, the lowest energy that is looked at, so no onset is given. A clear window, in which it stays under 1 just above the plasmon, is looked for only where the plasmon lies under 5 eV.", "At 633 nm, depending on the polarisation, it reflects 54% along a, 53% along b and 47% along c, a contrast of 7 points.", "The absorption of a small sphere of it in water has no strong, clear peak between 0.5 and 5 eV, but rises to 60 μm² per μm³ by 5 eV. The sphere's plasmon needs ε₁ near −3.5 and a small ε₂.", "From 4.03 eV to 5.28 eV, ε₁ is negative for one polarisation and positive for another, and that is the widest of several such stretches. But to count as hyperbolic it has to be larger in size than ε₂ in both, and no such range is 0.05 eV wide. Within that stretch it comes nearest at 4.80 eV, where ε is −1.6 + 6.8i along a, 1.4 + 7.9i along b and −1.2 + 8.2i along c."]}, "run_times": {"this_property": ["r²SCAN single point with independent-particle optics (16 atoms, 192 k-points, 96-point k-mesh for the optics, 252 bands, k·p interpolation between the k-points): 4.0 min on 4 vCPUs (Intel Xeon)."]}}